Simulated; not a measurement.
{"formula": "Zr", "space_group": "P6_3/mmc", "property": "the elastic constants, and the bulk, shear and Young's moduli", "method": {"name": "small strains, starting from the crystal as relaxed in vdW-DF-cx", "program": "VASP 6.6.1", "run_in": "vdW-DF-cx", "as_run": ["VASP strained the relaxed crystal, in vdW-DF-cx."], "in_general": "The cell is strained slightly along each independent direction, its atoms are relaxed, and the elastic constants are read from the stresses, in the ground state's own method and magnetic order. The moduli are Hill's means for a dense polycrystal at 0 K. They say how a perfect crystal gives at first, and nothing of when it yields or breaks. Our DFT code, VASP or ABINIT gives the forces and stresses, and our own scripts fit the constants to them. Outside our DFT code they also relax the atoms, and they correct VASP's stress for its cutoff."}, "notes": ["VASP strained the relaxed crystal, in vdW-DF-cx."], "values": {"bulk_modulus_in_GPa": 100, "shear_modulus_in_GPa": 33, "Young's_modulus_in_GPa": 89}, "structure": {"cell": {"a": 3.19, "c": 5.118}, "sites": [["Zr", "2c", "1/3", "2/3", 0.25]], "relaxed_in": "vdW-DF-cx", "starting_structure": "a measured one from the Crystallography Open Database"}, "notes_on_the_results": {"notes": ["Elastic constants in GPa (atoms relaxed under strains of about 2%, x along a and y in the plane of a and b): C₁₁ = 151, C₁₂ = 68.8, C₁₃ = 72.2, C₃₃ = 174, C₄₄ = 22.7.", "A polycrystal, by Hill's mean: bulk modulus 99.9 GPa, shear modulus 33.1 GPa, Young's modulus 89.5 GPa, Poisson's ratio 0.35."]}, "run_times": {"this_calculation": ["The learned potential PET-OMat, finite-difference Hessian to precondition DFT's relaxation, 4 runs (2 atoms): 1 to 12 s each on 4 vCPUs (AMD EPYC), summing to 26 s.", "VASP, vdW-DF-cx relaxation in a fixed cell for the elastic constants, 4 runs (2 atoms, 10,816 k-points): from 61 s (1 step) to 18 min (4 steps) on 16 vCPUs, summing to 38 min.", "Together these used 10 vCPU-hours."]}}